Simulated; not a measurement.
{"formula": "ThCoGa", "space_group": "P-62m", "property": "phonon-limited electrical resistivity", "method": {"name": "Harmonic phonons and their coupling to the electrons by linear response in r²SCAN, without spin–orbit coupling, and then the Boltzmann equation, whose result our own script scales to the converged plasma energy", "program": "dft", "known_error": "In our tests it gave 0.35 to 1.6 times the measured resistivities of 37 compounds, and typically 0.85 times."}, "notes": ["The mesh of phonons stands for a supercell 12 Å wide. The electrons' smearing of 0.4 eV, with which the phonons were calculated, can hide a weak charge-density wave. For the sums over the Fermi surface, the phonons and their coupling were interpolated onto a much denser mesh.", "The resistivity that is given without an axis is the inverse of the conductivity's mean over directions, the mean free path is a mean too, and the plasma energy a root mean square.", "Spin–orbit coupling is left out, which may matter with Th.", "In our tests on 20 superconductors, λ in r²SCAN was typically 1.5 times the value inferred from experiment.", "The remaining notes are on the crystal's structure and ground state.", "r²SCAN puts the magnetic metals Cr, Fe and Co too low in energy beside many of their compounds, so one that has been made can seem unstable, most of all where that element is among its competing phases."], "caution": "Some of these results are doubtful; see the notes after them.", "values": {"resistivity_300K_microohm_cm": 57, "resistivity_by_axis_300K_microohm_cm": {"a": 74, "c": 40}, "resistivity_rise_300K_percent_per_K": 0.35, "resistivity_77K_microohm_cm": 11, "resistivity_of_8nm_wire_along_best_of_three_axes_300K_microohm_cm": 49, "current_weighted_mean_free_path_300K_nm": 3.1, "drude_lifetime_300K_fs": 8.5, "electronic_thermal_conductivity_by_wiedemann_franz_300K_W_per_m_K": 13, "plasma_energy_eV": 3.2, "plasma_energy_by_axis_eV": {"a": 2.8, "c": 3.8}, "root_mean_square_fermi_speed_1e6_m_per_s": 0.33, "states_of_both_spins_at_fermi_level_per_eV_per_atom": 0.65, "electron_phonon_coupling_lambda": 0.48, "transport_electron_phonon_coupling": 0.49, "phonon_energy_below_which_half_of_the_transport_coupling_lies_meV": 13, "phonon_energy_below_which_half_of_the_resistivity_at_77K_lies_meV": 12}, "structure": {"cell": {"a": 6.957, "c": 3.979}, "sites": [["Th", "3f", 0.4199, 0, 0], ["Co", "1a", 0, 0, 0], ["Co", "2d", "1/3", "2/3", 0.5], ["Ga", "3g", 0.7715, 0, 0.5]], "relaxed_in": "r²SCAN", "starting_structure": "a calculated one from the Open Quantum Materials Database"}, "ground_state": {"method": "r²SCAN", "program": "dft", "energy_above_hull_meV_per_atom": 25, "magnetic_order": "none"}, "notes_on_the_results": {"notes": ["In μΩ cm, the resistivity is 1207 times the transport coupling, λ_tr, over the square of the plasma energy in eV, times 0.98 for how fully 300 K excites the phonons, and times 1.00 for the rest: the current favours the states that scatter least, and the bands change within kT of the Fermi level. The rise with temperature and the value at 77 K are by Ziman's formula, which at 77 K lay 10 to 80% above the full Boltzmann equation in our tests.", "The wire is a square one along c, the best of three directions at right angles, whose walls scatter every electron diffusely. Wires in other directions may differ: in our two tests on cubic metals, they gave up to 7% more in NiAl, and about twice as much in ReO₃.", "The mean free path isn't scaled to the converged plasma energy, and its convergence with the mesh for the Fermi surface wasn't checked. With an eighth of the points on the mesh for the Fermi surface, the resistivity comes out within 1%, and the wire's differs by under 1%. The full mesh's density of states is within 3% of the converged one. The phonons' own mesh wasn't refined. At q = (0, 0, 0.5) and q = (0.5, 0, 0.5) in the reciprocal axes of the cell that is given, where a distortion would double the primitive cell, the phonons are merely interpolated, so an instability there could be missed.", "The remaining notes are on the crystal's structure and ground state.", "The crystal lies 25 meV per atom above another structure of this formula, one built by analogy with a form of CeCoGa, in space group C2/m."]}, "run_times": {"this_property": ["r²SCAN single point, 2 runs (9 atoms): 11 s (96 k-points) and 27 s (637 k-points) on 4 vCPUs (Intel Xeon).", "r²SCAN relaxation (9 atoms, 270 k-points, 2 steps): 25 s on 4 vCPUs (Intel Xeon).", "r²SCAN DFPT electron–phonon coupling with its ground state, Boltzmann resistivity and Eliashberg equations (9 atoms, 324 k-points, 12-point q-mesh, 6,144-point fine k- and q-mesh): 18 min on 60 vCPUs (Intel Xeon).", "Together these used 18 vCPU-hours."]}}